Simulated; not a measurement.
{"formula": "V2B3", "space_group": "Cmcm", "property": "Raman spectrum", "method": {"name": "harmonic modes at Γ, from force constants by perturbation theory in r²SCAN", "program": "The DFT code, with our own scripts for the modes and their symmetries", "known_error": "In our tests on 8 metals, half of 23 measured Raman lines were met within 2.1%, but three were 13 to 15% off."}, "notes": ["The lines' areas aren't calculated.", "The k-points can move a metal's low modes far: in our tests a denser mesh raised one by half in one metal, and made a large imaginary one real in another."], "caution": "Some of these results are doubtful; see the notes after them.", "values": {"lines_allowed_by_symmetry": 15, "strongest_line_cm-1": null, "strongest_line_percent_of_area": null, "strongest_line_efficiency_1e-9_per_cm_per_sr": null, "total_efficiency_1e-9_per_cm_per_sr": null, "lines": [{"frequency_cm-1": 192, "symmetry": "B1g", "kinetic_energy_and_motion": "V 84%, B 16%"}, {"frequency_cm-1": 210, "symmetry": "B3g", "kinetic_energy_and_motion": "V 84%, B 16%"}, {"frequency_cm-1": 284, "symmetry": "Ag", "kinetic_energy_and_motion": "V 98%"}, {"frequency_cm-1": 287, "symmetry": "B3g", "kinetic_energy_and_motion": "V 99%"}, {"frequency_cm-1": 293, "symmetry": "B1g", "kinetic_energy_and_motion": "V 94%"}, {"frequency_cm-1": 345, "symmetry": "Ag", "kinetic_energy_and_motion": "V 99%"}, {"frequency_cm-1": 519, "symmetry": "B3g", "kinetic_energy_and_motion": "B 84%, V 16%"}, {"frequency_cm-1": 528, "symmetry": "B1g", "kinetic_energy_and_motion": "B 94%"}, {"frequency_cm-1": 564, "symmetry": "Ag", "kinetic_energy_and_motion": "B 98%"}, {"frequency_cm-1": 570, "symmetry": "B1g", "kinetic_energy_and_motion": "B 86%"}, {"frequency_cm-1": 575, "symmetry": "B1g", "kinetic_energy_and_motion": "B 99%"}, {"frequency_cm-1": 755, "symmetry": "Ag", "kinetic_energy_and_motion": "B 99%; stretches B–B"}, {"frequency_cm-1": 851, "symmetry": "B3g", "kinetic_energy_and_motion": "B 99%; stretches B–B"}, {"frequency_cm-1": 931, "symmetry": "B3g", "kinetic_energy_and_motion": "B 100%; stretches B–B"}, {"frequency_cm-1": 935, "symmetry": "Ag", "kinetic_energy_and_motion": "B 100%; stretches B–B"}], "optical_modes_by_where_symmetry_allows_them": {"Raman": "5Ag + 5B1g + 5B3g", "infrared": "4B1u + 4B2u + 4B3u"}}, "structure": {"cell": {"a": 3.022, "b": 18.337, "c": 2.97}, "sites": [["V", "4c", 0, 0.0706, 0.25], ["V", "4c", 0, 0.7949, 0.25], ["B", "4c", 0, 0.3823, 0.25], ["B", "4c", 0, 0.4764, 0.25], ["B", "4c", 0, 0.669, 0.25]], "relaxed_in": "r²SCAN", "starting_structure": "a measured one from the Crystallography Open Database"}, "ground_state": {"method": "r²SCAN", "program": "dft", "energy_above_hull_meV_per_atom": 0, "magnetic_order": "none"}, "notes_on_the_results": {"notes": ["In r²SCAN the crystal has no gap, so any laser would be in resonance.", "A separate calculation of its harmonic spectrum, by frozen waves, found no imaginary mode at its own wavevectors."]}, "run_times": {"this_property": ["r²SCAN DFPT Γ-point phonons with their ground state (10 atoms, 1,056 k-points): 10 min on 16 vCPUs (AMD EPYC)."]}}